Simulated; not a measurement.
{"step": "CH3NH2* → CH2NH2* + H*", "face": "Al₃Ta(110)", "about": "Part of a network of reactions for the thermal atomic layer deposition of Al3Ta on itself. The slab was cut from the crystal at rev-vdW-DF2's lattice (a = 3.846, c = 8.550 Å), and is 8.1 Å thick, with its lowest 57% of atoms held and Al outermost. In rev-vdW-DF2 it had the lowest surface energy of 23 endings of 9 low-index faces that aren't polar, each in its smallest cell, at chemical potentials midway between those of the film's equilibria with its two neighbouring solids. In rev-vdW-DF2's tests of this slab with Cl, CO and an adatom, a finer k-mesh than the energies' moved an energy of adsorption by up to 0.01 eV (0.7%), a wider cell (where the site was the same) by 0.01 eV (0.6%), and more held layers by 0.04 eV (2.3%), where the percentages are of those energies' mean size.", "method": "Plane-wave PAW DFT in our DFT code. rev-vdW-DF2 made the structures and vibrations, from starts that learned potentials proposed, and r²SCAN+rVV10, optB88-vdW and RPBE are single points on those structures. optB88-vdW is close kin to rev-vdW-DF2, so their agreement shows little, and RPBE has no dispersion, so it binds large fragments too weakly. A star marks what is adsorbed. Each fragment is alone in its cell on a clean face, where a film that grows is crowded and rough. Energies are electronic, with no zero-point energy unless they say so. The slab is Al66Ta18, with its lowest 48 atoms held, in a cell of 1.40 nm² by 25 Å, with a dipole correction. Its k-mesh is 2×2 shifted for structures and 3×3 for energies, which are extrapolated from a Gaussian smearing of 0.2 eV. Each energy had a search for lower electronic states. rev-vdW-DF2's also tested for a magnet, and the other methods have spin only where it found one. Wavenumbers are with the slab held still, so by the reduced mass the stretch of a bond to one of its atoms is too low, by up to about half where that atom is much the lighter. Reactants and products are each at their lowest found, and apart, from runs that aren't among those timed here. Free molecules and solids were relaxed in rev-vdW-DF2 too, in cells and meshes of their own, and each method has one cutoff for them and the slab. Atoms count as bonded within 1.22 times the sum of their covalent radii plus 0.1 Å, and hollows of different stacking aren't told apart.", "search": "The learned potential PET-MAD began 18 scans and 40 guesses with the bonds half made, and refined the lowest, which it also tried at 24 other places. Another learned potential climbed from 32 copies of the lowest tops. DFT tried 2 of the lowest paths, and a lower one may exist. Moves between sites and conformers are taken to be faster than the step. One calculator jumped between all these structures, which is the likely cause of any warning on its trajectory's energy.", "known_errors": ["Against 15 barriers of small molecules on Ru, Rh, Ir and NiAl, derived from measurements (three are those of functionals that match molecular beams, one of them RPBE), the mean absolute error was 0.41 eV (46% of the mean size) in rev-vdW-DF2, 0.50 (55%) in r²SCAN+rVV10, 0.35 (39%) in optB88-vdW and 0.16 (18%) in RPBE. On average rev-vdW-DF2 put the 7 from the gas 0.56 eV (77%) too low, the 5 splittings on the surface 0.29 eV (31%) too low and the 3 recombinations 0.28 eV (22%) too high. In rev-vdW-DF2, 29 differences between them of over 0.2 eV (0.87 on average) were 58% off, and 86% had the right sign. So rev-vdW-DF2 missed our pass mark (0.2 eV and 25%, with differences under 50% off and 85% right in sign). RPBE met it. Trends between faces are barely tested. No measured case had a halogen, a precursor or a large ligand, or was on Mo or a silicide.", "A random 162 steps were searched again on PET-MAD alone, about three times as hard and from another seed. In rev-vdW-DF2 its top was over 0.1 eV lower (about 14% of a typical barrier) in 24, and that much higher in 11. Only 10 of the lower ones were converged saddles that lead to the products, and those were at most 0.5 eV lower.", "As a test of the program alone, VASP made r²SCAN+rVV10 single points on the same structures for 1099 steps of smaller fragments without spin. Its barriers differed from our DFT code's by a mean 0.004 eV (0.6% of their mean size), and by at most 0.03."], "outcome": "The top is a saddle that was converged on DFT's forces, with a negative curvature along its mode. DFT relaxations from its two sides gave the structures before and after it. Those could stop at 0.05 eV/Å, so either may be a shelf and no true minimum.", "top_above_the_reactants_eV": {"rev-vdW-DF2": 1.61, "r²SCAN+rVV10": 1.67, "optB88-vdW": 1.67, "RPBE": 1.75, "range": "0.14 eV, 8% of their mean size (0.06 eV without RPBE)"}, "top_above_the_free_molecule_eV": {"rev-vdW-DF2": 0.52, "r²SCAN+rVV10": 0.48, "optB88-vdW": 0.57, "RPBE": 1.14, "range": "0.66 eV, 97% of their mean size (0.09 eV without RPBE)", "signs": "agree"}, "reaction_energy_eV": {"rev-vdW-DF2": 0.42, "r²SCAN+rVV10": 0.48, "optB88-vdW": 0.38, "RPBE": 0.52, "range": "0.14 eV, 31% of their mean size (0.10 eV without RPBE)", "signs": "agree"}, "rates": {"about": "By transition-state theory, at kT/h over the highest in free energy of the top and the two sides, with no tunnelling, diffusion or count of equivalent paths. Where two fragments meet, a constant is per site, and is to be multiplied by both coverages. The adsorbate's atoms vibrate harmonically on a rigid slab, with imaginary modes and those under 50 cm⁻¹ raised to that, which understates the entropy of what is loosely bound.", "°C": [200, 300, 400], "forward": {"rev-vdW-DF2_zero_point_change_to_the_top_eV": -0.18, "rev-vdW-DF2_prefactor_over_the_top_at_300_°C_per_s": "1.6e+12", "log10_rate_constant_per_s": {"rev-vdW-DF2": [-3.1, -0.4, 1.5], "r²SCAN+rVV10": [-3.7, -0.9, 1.1], "optB88-vdW": [-3.7, -0.9, 1.1], "RPBE": [-4.5, -1.6, 0.5], "range": [1.4, 1.2, 1.0], "range_without_RPBE": [0.6, 0.5, 0.4]}}, "backward": {"rev-vdW-DF2_zero_point_change_to_the_top_eV": -0.01, "rev-vdW-DF2_prefactor_over_the_top_at_300_°C_per_s": "2.0e+13", "log10_rate_constant_per_s": {"rev-vdW-DF2": [0.7, 2.9, 4.5], "r²SCAN+rVV10": [0.8, 3.0, 4.6], "optB88-vdW": [-0.4, 2.0, 3.8], "RPBE": [0.4, 2.7, 4.3], "range": [1.2, 1.0, 0.8], "range_without_RPBE": [1.2, 1.0, 0.8]}}, "from_the_gas": {"about": "Of an ideal gas that is trapped at every collision, and then either leaves or takes this step, on 15 sites a nm².", "collisions_per_site_and_s_at_10_Pa": [14000.0, 13000.0, 12000.0], "log10_chance_per_collision": {"rev-vdW-DF2": [-8.9, -8.0, -7.3], "r²SCAN+rVV10": [-8.4, -7.6, -7.0], "optB88-vdW": [-9.4, -8.4, -7.6], "RPBE": [-15.5, -13.4, -11.9], "range": [7.1, 5.8, 4.9], "range_without_RPBE": [1.0, 0.8, 0.6]}}}, "in_rev-vdW-DF2": {"apart": {"CH3NH2*": "N to 1 Al", "CH2NH2*": "C to 1 Al; N to 1 Al", "H*": "H to 2 Al"}, "along_the_path": {"before": {"eV_against_the_top_on_the_structures_mesh": -1.58, "parting_C1–H4_Å": 1.1, "bonded": "N to 1 Al"}, "top": {"eV_against_the_top_on_the_structures_mesh": 0.0, "parting_C1–H4_Å": 1.5, "bonded": "C to 1 Al; H to 1 Al; N to 1 Al"}, "after": {"eV_against_the_top_on_the_structures_mesh": -1.49, "parting_C1–H4_Å": 2.41, "bonded": "C to 1 Al; H to 1 Al and 1 Ta; N to 1 Al"}}, "at_the_top": {"bonds_to_the_slab_Å": {"C1–Al(s)": [2.36], "H4–Al(s)": [1.74], "N5–Al(s)": [2.08]}, "own_bonds_Å": {"C1–H2": 1.1, "C1–H3": 1.1, "C1–N5": 1.49, "N5–H6": 1.03, "N5–H7": 1.02}, "bader_charge_e": -0.75, "bader_charges_e": {"C1": -0.05, "H2": 0.04, "H3": 0.03, "H4": -0.33, "N5": -1.19, "H6": 0.38, "H7": 0.38}, "work_function_eV": {"clean": 4.01, "with_it": 3.39}, "largest_move_of_a_slab_atom_Å": 0.1, "wavenumbers_cm-1": "1363i 65 111 159 298 392 559 618 896 929 989 1036 1072 1258 1378 1525 1570 2950 3032 3342 3414", "structure_Å": "C1 0.00 0.00 2.15; H2 -0.65 0.79 2.56; H3 -0.09 -0.90 2.77; H4 0.05 -0.80 0.88; N5 1.41 0.47 2.05; H6 1.50 1.45 2.33; H7 2.04 -0.07 2.65; Al(s) -0.90 0.37 0.00; Al(s) 1.98 0.36 0.05"}}, "notes": ["No barrier was sought between the gas and its adsorbed state."], "notes_on_the_results": {"doubts": ["The minimum just after the top lies 0.34 eV below the products apart, so the way back from there is that much higher."]}, "run_times": ["a search for a fragment's poses with the learned potential PET-MAD (91 atoms): 167 s on 16 vCPUs (AMD EPYC).", "a search for a step's saddles with the learned potential PET-MAD (91 atoms): 548 s on 16 vCPUs (AMD EPYC).", "rev-vdW-DF2 search for a saddle and its ends in our DFT code, with the learned potential PET-MAD choosing the steps (91 atoms): 566 s on 16 vCPUs (AMD EPYC).", "rev-vdW-DF2 relaxation of a slab in our DFT code (84 atoms): 35 s on 16 vCPUs (AMD EPYC).", "rev-vdW-DF2 single point on a slab in our DFT code, with a search for lower electronic states, 3 runs (84 to 91 atoms): 18 to 371 s each on 16 vCPUs (AMD EPYC).", "r²SCAN+rVV10 single point on a slab in our DFT code, with a search for lower electronic states, 2 runs (84 to 91 atoms): 126 to 206 s each on 16 vCPUs (AMD EPYC, Intel Xeon).", "optB88-vdW single point on a slab in our DFT code, with a search for lower electronic states, 2 runs (84 to 91 atoms): 29 to 228 s each on 16 vCPUs (AMD EPYC, Intel Xeon).", "RPBE single point on a slab in our DFT code, with a search for lower electronic states, 2 runs (84 to 91 atoms): 28 to 50 s each on 16 vCPUs (AMD EPYC, Intel Xeon).", "searches for saddles and their ends with a learned potential, and not DFT (91 atoms): 32 s on one shared H100.", "rev-vdW-DF2 force constants of an adsorbate by finite differences in our DFT code, 2 runs (91 atoms): 303 to 433 s each on 16 vCPUs (AMD EPYC)."]}